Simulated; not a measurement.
{"material": "amorphous SiO₂/largely crystalline HfO₂ with an oxide layer of 75% La and 25% Li", "family": "dipole layers between amorphous silica and largely crystalline hafnia", "design": {"dopant": "La", "codopant": "Li", "share": 25}, "added_cations_1e14_per_cm2": {"La": 5.44, "Li": 1.81}, "method": "Learned potentials made this structure. NEP89 quenched the two films, and PET-MAD relaxed them, and then, with every mass set to 25 u, melted the middle of the stack at 5000 K, held it at 3200 K for 4.5 ps, cooled it to 1400 K in 9 ps and then to 100 K, and relaxed it. r²SCAN at 500 eV (PAW, Γ point, dipole correction) then relaxed it for up to 12 steps, towards 0.12 eV/Å. Atoms tagged 0 stayed where the potentials put them, and those tagged 2 moved as one body. The undoped stacks' and crystalline oxides' values were calculated beforehand in the DFT code, with the same PAW files. A threshold shift is the vacuum step of a blank, which is the same stack with a layer of HfO₂, less this stack's.", "check_against_measurements": "This method missed its check: for six elements, differences between mean shifts were 0.32 V off, where 0.25 was allowed and predicting no change gives 0.44. That supports a large change's direction, and not its size. The other quantities are unchecked. No measured shift was compared for Li.", "limits": "There is no silicon channel, gate metal or fixed charge, and the layer was put at the interface by hand. The potentials have no explicit long-range electrostatics. PET-MAD's energies favour large dipoles more than r²SCAN's do, so it probably exaggerates differences between layers. The slab's free faces can set its gap. The melt's height is fixed by an assumed volume for each oxide, which the added thickness mostly repeats.", "note": "This is one small glass. Its step scatters from glass to glass by 0.6 to 1.2 V, depending on the layer, so only the mean of many is a prediction. A state's shares are as the DFT code divides it among the atoms, and another division would give other shares.", "zero_of_the_shifts": "The blank only adds HfO₂ to HfO₂, which should shift nothing, yet its vacuum step lies 0.26 ± 0.05 V from that of the stack with no layer, for an unknown cause. So the zero of these shifts is unsure by about that much, and those from the blank were mostly more negative than the measured ones.", "threshold_shift_of_all_cells_V": {"mean": -0.738, "standard_error": 0.068, "cells": 127, "mean_from_the_stack_with_no_layer": -0.471}, "r2SCAN": {"vacuum_step_hafnia_less_silica_eV": -1.105, "slab_gap_eV": 3.965, "highest_filled_state_shares": {"O": 0.93, "Si": 0.0, "Hf": 0.04, "La": 0.02, "Li": 0.01}, "lowest_empty_state_shares": {"O": 0.39, "Si": 0.0, "Hf": 0.61, "La": 0.0, "Li": 0.0}, "threshold_shift_V": -0.483, "largest_force_left_eV_per_angstrom": 0.526, "dopants": {"La": {"effective_coordination_number": 5.47, "oxygen_bond_angstrom": 2.421, "share_of_its_oxygens_on_Si": 0.42, "share_of_its_oxygens_on_Hf": 0.54}, "Li": {"effective_coordination_number": 3.19, "oxygen_bond_angstrom": 2.032, "share_of_its_oxygens_on_Si": 0.75, "share_of_its_oxygens_on_Hf": 0.25}}, "Si_O_Si_bridges": 44, "oxygens_on_one_Si": 8, "O_O_bonds": 0}, "structure_from_the_learned_potentials": {"cell_angstrom": [10.5, 10.5, 29.0], "elements": "O Si O O Si O O O O O O O Si Si O O Si Si O O Si O O O O O O Si Si O Si Si O Si Si Si O Si O O O Si Si O O O O O Si Si O O Si Si O O O O O O Si O O O O Si O O O O Si O O O O Hf O O Hf O O O O O O O Hf O O O O O O Hf O O O O Hf O O O Hf Hf O O Hf Hf O O O O O O O O Hf O Hf O Hf Hf O Hf O Hf O Hf O Hf Hf O Hf O O Hf O Hf Hf O O Hf O Hf O O O La La O La La La La O O O O Li O Li O", "tags": "111010100010011100000100100111111011000101011111000100100001010010110010122222112211112221212122112212111122211111121222122221212111212122211211111111111111111111", "positions_angstrom": [[6.049, 5.431, 12.047], [2.304, 7.345, 12.12], [10.496, 1.309, 10.444], [10.174, 3.996, 5.268], [9.107, 0.489, 13.514], [6.128, 1.006, 5.746], [5.846, 1.423, 10.38], [4.032, 7.667, 8.369], [0.287, 7.834, 7.583], [8.171, 8.088, 7.933], [0.05, 1.22, 13.618], [9.475, 1.37, 5.659], [5.433, 10.312, 6.64], [3.114, 3.258, 9.194], [9.586, 9.201, 9.923], [3.226, 3.488, 13.377], [9.619, 8.668, 8.333], [2.504, 10.096, 6.901], [2.319, 4.42, 5.646], [2.261, 8.677, 6.099], [0.765, 8.012, 6.039], [6.989, 7.023, 9.99], [1.303, 0.606, 6.528], [10.314, 9.224, 5.428], [7.851, 6.833, 12.651], [5.412, 8.695, 6.322], [7.575, 3.194, 5.57], [5.031, 8.126, 13.429], [4.299, 0.877, 10.44], [1.53, 2.951, 9.089], [6.639, 6.881, 11.503], [9.196, 0.276, 10.395], [9.943, 4.027, 9.913], [4.936, 7.294, 7.065], [6.815, 5.749, 13.493], [0.49, 2.853, 10.312], [6.409, 2.52, 7.872], [6.594, 1.3, 8.933], [6.242, 6.45, 7.512], [3.476, 3.951, 10.618], [8.523, 5.543, 8.491], [2.641, 4.114, 12.029], [10.264, 0.127, 6.312], [8.119, 1.013, 9.426], [5.316, 9.505, 14.167], [3.731, 1.76, 9.165], [7.606, 4.723, 14.342], [3.568, 1.093, 11.844], [9.132, 2.937, 5.976], [0.816, 5.0, 5.9], [6.099, 10.469, 8.123], [2.64, 7.903, 10.599], [6.217, 2.586, 6.247], [9.75, 4.507, 8.365], [3.438, 7.831, 13.264], [9.269, 3.171, 7.58], [0.504, 5.069, 7.498], [4.152, 6.164, 6.188], [0.719, 6.55, 5.336], [4.38, 9.78, 10.139], [3.755, 4.588, 6.419], [5.652, 8.075, 11.919], [2.544, 9.824, 8.493], [3.454, 4.271, 7.983], [0.945, 7.911, 12.696], [7.463, 6.754, 8.505], [9.058, 9.491, 14.157], [8.677, 0.254, 11.923], [3.888, 0.28, 6.499], [4.923, 3.544, 5.92], [3.378, 8.746, 9.418], [9.679, 10.195, 7.775], [0.729, 0.275, 16.468], [2.693, 2.421, 21.712], [10.467, 2.413, 21.907], [4.097, 7.662, 22.202], [2.725, 0.664, 23.663], [7.977, 0.664, 23.664], [10.327, 4.258, 18.23], [5.983, 1.07, 16.421], [10.461, 5.909, 21.912], [7.971, 4.163, 23.678], [1.273, 4.095, 19.851], [6.477, 2.997, 18.472], [1.083, 2.494, 17.964], [3.619, 5.784, 17.985], [9.344, 4.16, 22.203], [2.721, 4.161, 23.673], [0.286, 0.658, 23.722], [9.089, 7.677, 19.949], [2.684, 5.907, 21.715], [5.362, 4.127, 16.082], [7.934, 5.907, 21.717], [7.789, 6.088, 19.602], [7.944, 2.423, 21.717], [10.468, 9.407, 21.904], [3.643, 9.819, 17.957], [3.549, 7.678, 19.892], [1.435, 2.412, 23.295], [7.974, 7.66, 23.668], [8.946, 9.565, 17.935], [5.532, 7.667, 23.732], [5.017, 7.544, 18.317], [10.464, 0.54, 18.261], [1.233, 3.233, 11.714], [3.87, 0.721, 20.087], [4.097, 4.164, 22.202], [6.686, 2.415, 23.299], [5.214, 9.412, 21.911], [6.597, 0.661, 19.67], [3.82, 2.365, 18.001], [0.956, 8.99, 18.569], [6.532, 7.719, 19.899], [3.848, 4.151, 20.028], [9.026, 2.126, 17.975], [0.282, 7.661, 23.727], [4.9, 4.156, 17.961], [5.537, 0.664, 23.725], [9.349, 7.658, 22.2], [5.53, 4.163, 23.731], [7.692, 9.384, 19.564], [4.103, 0.665, 22.199], [2.722, 7.66, 23.67], [6.681, 5.912, 23.303], [5.218, 2.416, 21.91], [7.908, 2.243, 19.629], [5.21, 5.915, 21.916], [2.536, 9.593, 19.62], [2.692, 9.411, 21.714], [2.444, 5.744, 19.587], [10.043, 7.648, 17.608], [8.872, 4.141, 19.961], [1.434, 9.408, 23.295], [2.987, 0.835, 14.889], [7.944, 9.411, 21.715], [2.465, 2.433, 19.55], [0.28, 4.159, 23.729], [9.354, 0.66, 22.197], [6.684, 9.412, 23.297], [1.331, 0.73, 19.784], [9.124, 0.582, 20.094], [1.43, 5.907, 23.299], [4.531, 7.751, 16.438], [5.166, 0.733, 18.199], [5.761, 6.81, 14.222], [6.146, 5.789, 18.407], [0.784, 7.7, 16.028], [7.644, 3.089, 16.028], [1.172, 2.272, 15.453], [10.076, 3.944, 16.264], [7.252, 9.54, 15.786], [2.596, 9.177, 15.853], [4.693, 1.587, 13.894], [9.835, 7.314, 14.212], [2.303, 5.708, 12.132], [0.861, 6.089, 18.385], [6.208, 9.296, 18.022], [8.599, 7.665, 16.137], [4.786, 6.004, 15.678], [8.924, 5.837, 17.997], [1.542, 1.2, 12.356], [7.949, 1.28, 14.393]]}, "structure_after_r2SCAN": {"cell_angstrom": [10.5, 10.5, 29.0], "elements": "O Si O O Si O O O O O O O Si Si O O Si Si O O Si O O O O O O Si Si O Si Si O Si Si Si O Si O O O Si Si O O O O O Si Si O O Si Si O O O O O O Si O O O O Si O O O O Si O O O O Hf O O Hf O O O O O O O Hf O O O O O O Hf O O O O Hf O O O Hf Hf O O Hf Hf O O O O O O O O Hf O Hf O Hf Hf O Hf O Hf O Hf O Hf Hf O Hf O O Hf O Hf Hf O O Hf O Hf O O O La La O La La La La O O O O Li O Li O", "tags": "111010100010011100000100100111111011000101011111000100100001010010110010122222112211112221212122112212111122211111121222122221212111212122211211111111111111111111", "positions_angstrom": [[5.704, 5.202, 11.589], [2.164, 7.324, 12.022], [10.491, 1.261, 10.388], [10.174, 3.996, 5.268], [9.128, 0.135, 13.282], [6.128, 1.006, 5.746], [5.862, 1.397, 10.381], [4.032, 7.667, 8.369], [0.287, 7.834, 7.583], [8.171, 8.088, 7.933], [0.159, 0.627, 13.261], [9.475, 1.37, 5.659], [5.433, 10.312, 6.64], [3.093, 3.244, 9.175], [9.606, 9.185, 9.912], [3.179, 3.751, 13.356], [9.619, 8.668, 8.333], [2.504, 10.096, 6.901], [2.319, 4.42, 5.646], [2.261, 8.677, 6.099], [0.765, 8.012, 6.039], [7.006, 7.066, 9.98], [1.303, 0.606, 6.528], [10.314, 9.224, 5.428], [7.62, 6.23, 12.544], [5.412, 8.695, 6.322], [7.575, 3.194, 5.57], [4.927, 7.702, 13.461], [4.308, 0.88, 10.456], [1.516, 2.893, 9.059], [6.468, 6.658, 11.382], [9.17, 0.263, 10.306], [9.952, 4.013, 9.907], [4.936, 7.294, 7.065], [6.392, 5.152, 13.111], [0.473, 2.808, 10.282], [6.409, 2.52, 7.872], [6.594, 1.3, 8.933], [6.242, 6.45, 7.512], [3.36, 3.978, 10.593], [8.523, 5.543, 8.491], [2.503, 4.156, 11.971], [10.264, 0.127, 6.312], [8.14, 1.038, 9.33], [5.284, 8.972, 14.324], [3.759, 1.771, 9.172], [6.899, 3.831, 13.77], [3.523, 1.139, 11.817], [9.132, 2.937, 5.976], [0.816, 5.0, 5.9], [6.099, 10.469, 8.123], [2.531, 7.912, 10.535], [6.217, 2.586, 6.247], [9.75, 4.507, 8.365], [3.333, 7.615, 13.146], [9.269, 3.171, 7.58], [0.504, 5.069, 7.498], [4.152, 6.164, 6.188], [0.719, 6.55, 5.336], [4.356, 9.77, 10.169], [3.755, 4.588, 6.419], [5.59, 7.869, 11.957], [2.544, 9.824, 8.493], [3.454, 4.271, 7.983], [0.923, 7.985, 12.767], [7.463, 6.754, 8.505], [8.871, 9.097, 13.724], [8.523, 0.248, 11.771], [3.888, 0.28, 6.499], [4.923, 3.544, 5.92], [3.368, 8.746, 9.414], [9.679, 10.195, 7.775], [0.235, -0.23, 16.138], [2.271, 1.888, 21.318], [10.045, 1.88, 21.513], [3.675, 7.13, 21.808], [2.303, 0.131, 23.269], [7.555, 0.132, 23.27], [9.971, 3.768, 17.996], [5.816, 0.821, 16.205], [10.039, 5.376, 21.517], [7.549, 3.631, 23.284], [0.946, 3.577, 19.5], [6.304, 3.091, 18.403], [0.706, 1.981, 17.648], [3.116, 5.173, 17.55], [8.922, 3.627, 21.808], [2.299, 3.628, 23.279], [-0.136, 0.125, 23.328], [8.602, 7.117, 19.527], [2.262, 5.374, 21.321], [4.889, 3.518, 15.738], [7.512, 5.374, 21.323], [7.238, 5.519, 19.156], [7.522, 1.89, 21.323], [10.045, 8.875, 21.509], [3.222, 9.186, 17.53], [3.124, 7.148, 19.463], [1.012, 1.879, 22.901], [7.552, 7.128, 23.274], [8.535, 9.036, 17.625], [5.11, 7.134, 23.338], [4.48, 7.138, 17.707], [10.054, 0.019, 17.974], [1.176, 3.154, 11.718], [3.489, 0.136, 19.668], [3.675, 3.631, 21.808], [6.264, 1.882, 22.905], [4.791, 8.879, 21.516], [6.179, 0.214, 19.137], [3.56, 1.859, 17.705], [0.481, 8.503, 18.277], [6.068, 7.201, 19.511], [3.503, 3.66, 19.652], [8.644, 1.642, 17.638], [-0.14, 7.128, 23.333], [4.53, 3.724, 17.64], [5.115, 0.131, 23.331], [8.927, 7.126, 21.805], [5.108, 3.631, 23.337], [7.224, 8.822, 19.195], [3.681, 0.133, 21.804], [2.3, 7.127, 23.276], [6.259, 5.38, 22.908], [4.796, 1.883, 21.515], [7.499, 1.774, 19.264], [4.788, 5.382, 21.522], [2.122, 9.045, 19.237], [2.269, 8.878, 21.32], [2.072, 5.246, 19.207], [9.64, 7.118, 17.303], [8.626, 3.598, 19.655], [1.011, 8.875, 22.9], [2.773, 0.664, 14.92], [7.521, 8.878, 21.321], [2.123, 1.909, 19.175], [-0.143, 3.626, 23.334], [8.932, 0.127, 21.803], [6.262, 8.879, 22.902], [0.97, 0.221, 19.438], [8.702, 0.059, 19.727], [1.008, 5.375, 22.905], [3.811, 7.118, 15.913], [4.724, 0.127, 17.735], [5.434, 6.187, 13.984], [5.677, 5.492, 17.782], [0.462, 7.199, 15.766], [7.443, 2.83, 15.801], [0.722, 1.816, 15.212], [9.746, 3.549, 15.976], [7.28, 9.34, 15.524], [2.139, 8.771, 15.296], [4.446, 1.734, 14.072], [9.648, 6.947, 13.876], [1.954, 5.7, 11.95], [0.416, 5.615, 18.135], [5.801, 8.758, 17.518], [8.334, 7.196, 15.725], [4.018, 5.272, 15.076], [8.463, 5.265, 17.623], [1.507, 0.898, 12.012], [8.263, 1.001, 14.378]]}, "run_times": ["melt and quench of 2 cells with the learned potential PET-MAD, 64 runs (162 atoms): 2,010 to 5,324 s each on 4 vCPUs (AMD EPYC, Intel Xeon).", "r²SCAN relaxation, 127 runs (162 atoms): 122 to 1,111 s each on 16 vCPUs (AMD EPYC, Intel Xeon).", "HSE06 single point, 4 runs (162 atoms): 418 to 564 s each on 16 vCPUs (AMD EPYC)."]}